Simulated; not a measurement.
{"formula": "KGaAs2O7", "space_group": "P-1", "property": "refractive index and optical absorption", "method": {"name": "r²SCAN by independent particles, moved to HSE06's gap, without excitons, local fields, phonons or spin–orbit coupling", "program": "dft", "known_error": "In our tests on 54 crystals with direct gaps over 1.2 eV, it missed the refractive index measured below the gap by 3% on average, while Abbe numbers were about a quarter too high, and absorption near the edge was often only half the measured."}, "notes": ["The remaining notes are on the crystal's structure and ground state.", "The gap in r²SCAN is typically 20 to 30% too narrow, by our tests."], "structure": {"cell": {"a": 6.293, "b": 6.381, "c": 8.195, "alpha": 96.24, "beta": 104.06, "gamma": 103.8}, "sites": [["K", "1a", 0, 0, 0], ["K", "1b", 0, 0, 0.5], ["Ga", "2i", 0.3757, 0.6926, 0.2242], ["As", "2i", 0.1735, 0.4652, 0.8096], ["As", "2i", 0.4829, 0.2457, 0.3343], ["O", "2i", 0.0913, 0.6964, 0.2807], ["O", "2i", 0.208, 0.6513, 0.9788], ["O", "2i", 0.2318, 0.6157, 0.6477], ["O", "2i", 0.3112, 0.3767, 0.2225], ["O", "2i", 0.334, 0.2895, 0.83], ["O", "2i", 0.4272, 0.0025, 0.213], ["O", "2i", 0.4476, 0.2363, 0.5286]], "relaxed_in": "r²SCAN", "starting_structure": "a measured one from the Crystallography Open Database"}, "values": {"refractive_index_at_long_wavelengths": 1.7, "electronic_permittivity": 2.89, "refractive_index_at_589_nm": 1.72, "refractive_index_at_589_nm_by_polarisation": {"at 51° from b": 1.71, "at 40° from a": 1.71, "at 47° from b": 1.74}, "birefringence_at_long_wavelengths": 0.03, "birefringence_at_589_nm": 0.031, "abbe_number": 50, "onset_of_direct_absorption_at_1_per_μm_eV": 5.55, "onset_above_band_gap_eV": 0.49, "onset_of_direct_absorption_at_10_per_μm_eV": 6.31, "direct_absorption_at_589_nm_per_μm": 0, "efficiency_of_an_ideal_solar_cell_0.5_μm_thick_by_direct_absorption_percent": 0.0}, "ground_state": {"method": "r²SCAN", "program": "dft", "energy_above_hull_meV_per_atom": 0, "magnetic_order": "none"}, "notes_on_the_results": {"notes": ["Every transition is moved up by 1.23 eV, which makes the least direct gap 5.14 eV, as in HSE06. The band gap in HSE06 is 5.06 eV, and without phonons nothing is absorbed between the two.", "The transition across r²SCAN's least direct gap, at Γ, is forbidden or nearly so: its Kane energy 2|p|²/m is under 0.01 eV. The first transition at that point whose mean Kane energy is 1 eV or more lies 0.69 eV higher.", "Direct absorption that is under 1 per μm, but can still matter in a thick piece, begins at the least direct gap of 5.14 eV.", "Some polarisation reaches 1 per μm at 5.44 eV, and at 5.71 eV all of them do, a spread of 0.27 eV. The first polarisation lies at 46° from b and the last at 23° from c, 79° apart.", "Up to 12 eV, the mean ε₂, smoothed, has peaks of 2.2 at 8.2 eV and 3.2 at 11.7 eV.", "The onsets share the error of HSE06's gap. In our tests on crystals other than halides to which it gave 4 to 6 eV, HSE06 missed 14 measured band gaps by 0.4 eV on average, nearly always too narrow, and 28 edges of absorption by as much, either way."]}, "run_times": {"this_property": ["HSE06 single point with band energies (22 atoms, 18 k-points, bands at 6 k-points): 27 s on 16 vCPUs (AMD EPYC).", "r²SCAN single point with independent-particle optics, 2 runs (22 atoms, 60 k-points): 16 s (1 k-point for the optics, 38 empty bands) and 3.8 min (66 empty bands) on 16 vCPUs (AMD EPYC).", "Together these used 71 vCPU-minutes."]}}